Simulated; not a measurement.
{"formula": "SrH2", "space_group": "Pnma", "property": "relaxed structure and ground state", "method": {"name": "B3LYP", "program": "dft", "in_general": "The crystal is relaxed with density functional theory in a plane-wave PAW code, using B3LYP, a hybrid functional that was fitted to molecules, with a fifth of exact exchange, with spin. DFT starts from a learned potential's guess (PET-MAD or PET-OMat) where that lies near the starting structure, and from the starting structure too where the guess goes far. A few collinear magnetic orders are tried wherever a moment survives, and the relaxation keeps the starting symmetry unless such an order lowers it. All this is at 0 K, for perfectly ordered crystals, without zero-point energy, spin–orbit coupling, a Hubbard U or long-range dispersion forces. Here r²SCAN relaxes each crystal first and searches its magnetic orders. B3LYP then relaxes it again on a coarser k-mesh, and its energy is corrected to the usual mesh by the change that r²SCAN shows between the two. In HSE06, where we tested it, that leaves an error of about 2 meV per atom in an insulator, and up to 20 in a metal. Where both functionals give a crystal no moments and a gap of over 0.15 eV, and r²SCAN shows that the coarser mesh displaces its structure, that is corrected in the same way."}, "values": {"volume_Å3_per_atom": 15.24, "density_g_per_cm3": 3.26, "formation_energy_eV_per_atom": -0.669, "band_gap_eV": 4.87, "least_direct_gap_eV": 5.54, "magnetic_order": "none"}, "structure": {"cell": {"a": 6.423, "b": 3.868, "c": 7.36}, "sites": [["Sr", "4c", 0.2397, 0.25, 0.1109], ["H", "4c", 0.3571, 0.25, 0.4274], ["H", "4c", 0.4732, 0.25, 0.8268]], "relaxed_in": "B3LYP", "starting_structure": "a measured one, of the deuterated compound, from the Crystallography Open Database", "before_relaxation": {"space_group": "Pnma", "cell": {"a": 6.361, "b": 3.857, "c": 7.303}, "sites": [["Sr", "4c", 0.2393, 0.25, 0.1105], ["H", "4c", 0.37, 0.25, 0.42], ["H", "4c", 0.45, 0.25, 0.83]]}}, "measured": ["Measured at 293 K: a = 6.361 Å, b = 3.857 Å and c = 7.303 Å (European Journal of Solid State and Inorganic Chemistry 33, 453, 1996; COD 4030810). That crystal had deuterium in place of hydrogen. The relaxed volume is 2.0% larger. In the measured cell, the relaxed fractional coordinates put every atom but H within 0.01 Å of its measured place, and every H within 0.15 Å."], "notes_on_the_results": {"notes": ["Relaxed SrH₂: space group Pnma, 12 atoms in the primitive cell, 15.24 Å³ per atom, 3.26 g/cm³", "Neighbours: Sr has 9 H at 2.44 to 2.85 Å. H1 has 4 Sr (2 at 2.44, 1 at 2.45 and 1 at 2.47 Å). H2 has 5 Sr (1 at 2.57, 2 at 2.71 and 2 at 2.85 Å). The shortest Sr–Sr distance is 3.81 Å.", "DFT ends in this structure both from the starting structure and from a learned potential's guess. Those two relaxations were in r²SCAN, from whose result B3LYP went on.", "Formation energy: −0.669 eV per atom, from fcc Sr (space group Fm-3m) and H₂ molecules.", "Magnetism: no moments.", "r²SCAN had relaxed the crystal to 14.84 Å³ per atom.", "Band gap (B3LYP): 4.87 eV, indirect, from a point near k = (0, 0, 0.17) to a point near k = (0.46, 0.37, 0). The least direct gap is 5.54 eV, at a point near k = (0, 0, 0.3). On this structure r²SCAN's gap is 3.70 eV, and its least direct gap is 4.36 eV. Here k is in the reciprocal axes of the conventional cell."]}, "run_times": {"this_calculation": ["r²SCAN single point, 5 runs (12 atoms): from 4 s (24 k-points) to 9 s (224 k-points) on 4 vCPUs, summing to 33 s.", "r²SCAN relaxation, 2 runs (12 atoms): 7 s (45 k-points, 4 steps) and 8 s (54 k-points, 5 steps) on 4 vCPUs (AMD EPYC).", "B3LYP relaxation (12 atoms, 24 k-points, 5 steps): 16 s on 16 vCPUs (AMD EPYC).", "r²SCAN single point with band energies, 2 runs (12 atoms, 54 k-points): 6 s (bands at 28 k-points) and 9 s (bands at 88 k-points) on 4 vCPUs (Intel Xeon).", "B3LYP single point with band energies (12 atoms, 45 k-points, bands at 5 k-points): 15 s on 16 vCPUs (AMD EPYC).", "Together these used 12 vCPU-minutes."]}}